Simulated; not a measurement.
{"formula": "V3Fe4Al", "space_group": "Pmmm", "property": "optical response and colour of a metal", "method": {"name": "r²SCAN", "program": "dft", "known_error": "In our tests on 21 metals, its reflectance near 633 nm missed the measured one by 4 percentage points in the median, but by 19 to 28 in copper, TiN and AuAl₂, and in an earlier test by 38 in VN."}, "notes": ["The spectrum is that of independent particles, without local fields or spin–orbit coupling. The free electrons' damping isn't calculated, but taken as 0.1 eV. The transitions between bands are smeared by 0.1 eV, and their lifetimes, which would smooth peaks and dips, are left out.", "A reflectance is a flat surface's at normal incidence, and the colour is that of its mirror reflection in daylight. They and ε are means over polarisations. The film is free-standing and has that mean ε, and the sunlight is AM1.5G. The sphere is far smaller than the wavelength, and a value for a range is a mean over photon energy. The dip is the lowest clear local minimum from 390 to 750 nm, and its place is only rough.", "These are the figures of the magnetic order that is given, and can change much with that order. The plasma energy and colour can be far off if the moments are false.", "The lowest plasmon is taken as the first energy at which ε₁ rises through zero with an ε₂ under 2, or under 5 if that zero is sharp. The strongest peak of energy loss can lie far higher. Over 8 eV ε₁ often grazes zero, so the plasmon can be many eV wide, and another zero could have counted. Its energy hasn't been tested against measurement.", "The remaining notes are on the crystal's structure and ground state.", "r²SCAN puts the magnetic metals Cr, Fe and Co too low in energy beside many of their compounds, so one that has been made can seem unstable, most of all where that element is among its competing phases.", "r²SCAN can give a metal moments that are too large, or that the real one lacks, and can choose the wrong order."], "caution": "The crystal's structure or ground state is in some doubt; see the notes after the results.", "values": {"unscreened_plasma_energy_of_free_electrons_eV": 3.67, "least_unscreened_plasma_energy_over_polarisations_eV": 2.98, "polarisation_of_plasmon_and_onset": "along a", "lowest_plasmon_eV": 16.91, "interband_onset_eV": null, "reflectance_percent": {"450 nm": 50, "550 nm": 47, "633 nm": 51, "650 nm": 52}, "permittivity_at_633_nm": {"ε1": 2.0, "ε2": 19}, "dip_in_reflectance": {"wavelength_nm": 520, "reflectance_percent": 47}, "interband_ε2": {"0.5 eV": 82, "0.75 eV": 52, "1 eV": 35, "1.25 eV": 29, "1.5 eV": 25, "2 eV": 18, "3 eV": 25, "5 eV": 8.8}, "colour_CIELAB": {"L*": 75, "a*": 4, "b*": -2, "C*": 4}, "sunlight_absorbed_by_an_opaque_piece_percent": 42, "daylight_through_a_10_nm_film_percent": 25, "width_of_hyperbolic_range_eV": 0.0, "absorption_of_a_small_sphere_in_water_um2_per_um3": {"400 to 700 nm": 11, "700 to 1350 nm": 5.2}, "mean_interband_ε2_from_800_to_2500_nm": 41}, "structure": {"cell": {"a": 2.934, "b": 4.148, "c": 8.233}, "sites": [["V", "1a", 0, 0, 0], ["V", "2r", 0, 0.5, 0.2548], ["Fe", "1f", 0.5, 0.5, 0], ["Fe", "1h", 0.5, 0.5, 0.5], ["Fe", "2s", 0.5, 0, 0.2426], ["Al", "1c", 0, 0, 0.5]], "relaxed_in": "r²SCAN", "starting_structure": "a calculated one from the Alexandria database"}, "ground_state": {"method": "r²SCAN", "program": "dft", "energy_above_hull_meV_per_atom": 93, "magnetic_order": "ferrimagnetic", "kind_of_order_is_decided_in_this_method": false}, "notes_on_the_results": {"notes": ["The free electrons' plasma energy is 3.67 eV (4.3 along a, 3.6 along b and 3.0 along c). The plasmon is given for light polarised along a, where the crystal conducts best. That polarisation's ε₁ first rises through zero at 1.93 eV, but with an ε₂ of 20 that is too damped to count as a plasmon. The lowest zero that is sharp, or has little loss, is the plasmon at 16.91 eV.", "Up to 8 eV, the mean ε₂ of the transitions between bands has local peaks of 25 at 3.1 eV and 6.8 at 7.0 eV. For light polarised along a, the ε₂ of the transitions between bands is already over 1 at 0.3 eV, the lowest energy that is looked at, so no onset is given. A clear window, in which it stays under 1 just above the plasmon, is looked for only where the plasmon lies under 5 eV.", "At 633 nm, depending on the polarisation, it reflects 53% along a, 49% along b and 50% along c, a contrast of 4 points.", "The absorption of a small sphere of it in water has no strong, clear peak between 0.5 and 5 eV, but rises to 55 μm² per μm³ by 5 eV. The sphere's plasmon needs ε₁ near −3.5 and a small ε₂.", "From 1.31 eV to 1.92 eV, ε₁ is negative for one polarisation and positive for another, and that is the widest of several such stretches. But to count as hyperbolic it has to be larger in size than ε₂ in both, and no such range is 0.05 eV wide. Within that stretch it comes nearest at 1.49 eV, where ε is −2.8 + 24i along a, 2.1 + 27i along b and 2.7 + 25i along c.", "The remaining notes are on the crystal's structure and ground state.", "The magnetic order is undecided, since the lowest states are too close to rank with confidence."]}, "run_times": {"this_property": ["r²SCAN single point with independent-particle optics (8 atoms, 864 k-points, 432-point k-mesh for the optics, 126 bands, k·p interpolation between the k-points, spin-polarised): 79 s on 16 vCPUs (AMD EPYC)."]}}